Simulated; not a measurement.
{"formula": "In3GaP4", "space_group": "P-43m", "property": "point defect", "of": {"defect": "P on In's site"}, "method": {"name": "r²SCAN supercell at one k-point, searched from several starting structures in PBEsol, corrected for its size, and set against HSE06's band edges", "program": "VASP 6.6.1, with our DFT code for the band edges and the permittivity, and pydefect 0.10.1 for the correction", "known_error": "This sort of defect wasn't checked systematically, but donors' levels deeper than 0.1 eV were 0.4 eV from measured ones on average, and anion vacancies' 0.6 eV; formation energies were 0.5 eV off for Schottky and Frenkel pairs, nearly all in halides, and a like calculation of neutral oxygen vacancies was 0.8 eV off."}, "notes": ["The remaining notes are on the crystal's structure and ground state.", "The gap in r²SCAN is typically 20 to 30% too narrow, by our tests."], "caution": "Some of these results are doubtful; see the notes after them.", "structure": {"cell": {"a": 5.792}, "sites": [["In", "3c", 0, 0.5, 0.5], ["Ga", "1a", 0, 0, 0], ["P", "4e", 0.2388, 0.2388, 0.2388]], "relaxed_in": "r²SCAN", "starting_structure": "a calculated one from the Alexandria database"}, "values": {"host_band_gap_eV": 1.57, "stable_charges": [2, 1, 0], "transition_levels": [{"charges": "+2/+1", "above_valence_band_eV": 0.95, "below_conduction_band_eV": 0.62}, {"charges": "+1/0", "above_valence_band_eV": 1.17, "below_conduction_band_eV": 0.4}], "formation_energy_with_fermi_level_at_valence_band_top_eV": {"+2": -0.02, "+1": 0.93, "0": 2.1, "-1": 3.68, "-2": 5.66}, "formation_energy_with_fermi_level_in_mid_gap_eV": 1.55, "growth_for_these_energies": {"favours_the_defect": "most", "chemical_potentials_from_elements_at_0_K_eV": {"P": 0.0, "In": -0.76}, "in_equilibrium_with": ["the phases into which the crystal would decompose, in its place", "elemental P", "solid GaP from the Materials Project"]}, "opposite_growth": {"chemical_potentials_from_elements_at_0_K_eV": {"P": -0.76, "In": 0.0}, "in_equilibrium_with": ["the phases into which the crystal would decompose, in its place", "elemental In", "solid GaP from the Materials Project"], "adds_to_formation_energy_eV": 1.51}, "unpaired_electrons": {"+2": 0, "+1": 1, "0": 0}, "capture_of_a_carrier": {"charge_before": 1, "captures": "hole", "zero_phonon_line_eV": 0.95, "relaxation_energy_eV": 0.4, "mean_phonon_energy_meV": 30, "huang_rhys_factor": 13.2, "classical_barrier_to_nonradiative_capture_eV": 0.19, "emission_peak_if_radiative_eV": 0.55, "emission_width_at_300_K_eV": 0.36}}, "ground_state": {"method": "r²SCAN", "program": "our DFT code", "energy_above_hull_meV_per_atom": 19, "magnetic_order": "none"}, "notes_on_the_results": {"notes": ["Charges from +2 to −2 were calculated, in a supercell of 48 atoms whose images lie 10.0 Å apart. There, at one mean-value k-point, away from Γ, VASP relaxed 16 defect structures with PBEsol, and then, with r²SCAN, the best at each charge that the defect held. A relaxation stops, often at its first step in the second functional, once it is predicted to gain under 4 meV more in the first or 8 meV in the second, and that gain is counted. One that runs out of steps may have up to 50 meV left. The size correction (after Kumagai and Oba) uses a static permittivity of 12.5.", "Aligned by the mean electrostatic potential, HSE06's valence-band top lies 0.24 eV below r²SCAN's, and its conduction-band bottom 0.11 eV above r²SCAN's, whose gap is 1.22 eV with the supercell's settings. Unless it is said below, a deep level stays put while those edges move, so its depth changes by that edge's shift.", "No negative state was found to be stable in the gap (though the crossing (0/−1) lies only 0.01 eV inside the conduction band).", "At a charge of +2, it has 4 P at 2.26 Å, where In had 4 P at 2.55 Å. At a charge of +1, with one unpaired electron and 64% of the atoms' spin on three P, it has 4 P at 2.29 to 2.40 Å, where In had 4 P at 2.55 Å. At a charge of 0, it has 4 P at 2.32 to 2.46 Å, where In had 4 P at 2.55 Å.", "At a charge of −2 it or the atoms near it can rearrange, but the best such structure that was found misses being stable by 0.41 eV where it comes nearest: it has 3 P at 2.20 to 2.42 Å, where In had 4 P at 2.55 Å, and lies 0.8 Å off the site.", "These energies put the crystal 19 meV per atom above its competing phases of other formulas, which is within the functional's error, so it is taken as level with them, which narrows the chemical potentials' range or fixes them.", "At a charge of +1 the defect can capture a hole from the valence-band top, which frees 0.95 eV. The atoms then move, by 3.1 amu^½ Å in mass-weighted distance, and give 0.40 eV to phonons, so the emission peaks at 0.55 eV. Of that relaxation, 0.06 eV is the correction for the cell's size, mostly for the ions' polarisation beyond it. The motion and its forces are only those within the cell. By the forces that set off that motion, the phonons' mean energy is 30 meV, and so the Huang–Rhys factor is 13. That makes the band 0.26 eV wide at half its height in the cold, and 0.36 eV at 300 K. The two states' parabolas cross 0.19 eV up, which is the classical barrier to capture without light. Any error in HSE06's gap passes into these energies. Stiff modes rule the phonons' mean energy, so the Huang–Rhys factor is a lower bound. In our tests in GaN, this method's emission peaks were 0.15 to 0.9 eV too low.", "With the Fermi level less than 0.01 eV above the valence-band top its energy is below zero, so it would form until it had pushed the Fermi level back.", "The charge +1 is stable by only 0.11 eV, which is within this method's error, so it may not be stable at all. Only the nearest neighbours are listed, so longer bonds may be left out."]}, "run_times": {"this_property": ["Our DFT code, r²SCAN single point (8 atoms, 54 k-points): 4 s on 4 vCPUs (Intel Xeon 6975P-C).", "Our DFT code, HSE06 single point with band energies (8 atoms, 5×5×5 k-mesh, bands at 2 k-points): 37 s on 16 vCPUs (AMD EPYC).", "Our DFT code, r²SCAN single point with band energies (8 atoms, 5×5×5 k-mesh, bands at 4 k-points): 7 s on 4 vCPUs (AMD EPYC).", "Our DFT code, r²SCAN DFPT Γ-point phonons, permittivity and Born charges with their ground state (8 atoms, 108 k-points, 500-point k-mesh for the density and further k-points of its own for the field's response): 28 s on 16 vCPUs (AMD EPYC).", "pydefect, finite-size charge corrections, 17 runs: 2 s each on 4 vCPUs (AMD EPYC), summing to 34 s.", "Its runs, timed or not, include those on the perfect crystal, and any on an element, but not those behind its hull of competing phases."]}}